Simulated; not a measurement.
{"subject": "A step of wet etching: the Sn–O bond of SnF₃–OSi(OH)₃, attacked in water by HCl, with 3 further water molecules", "context": "The cluster is a free molecule that stands for one site of a silicate of Sn, with no lattice to hold it. A metal starts with at most four neighbours here, fewer than it has in many solids, and so may react far more easily than its film. Its levels include its uptake of water, which is taken to be fast, so they aren't like for like with a nonmetal's. It can take up only the case's own few waters, which it shares with any second metal, so it may still have too few. The etchant is met in hydrochloric acid and the SC-2 clean. Clusters and etchants are crossed systematically, so this needn't be a workable etch, and one step's rate isn't a film's etch rate.", "cluster_smiles": "O[Si](O)(O)[O:2][Sn:1]([F])([F])[F]", "etchant_smiles": "[ClH:3]", "numbered_atoms": "1 is the centre, 2 leaves it, and 3 or an atom like it attacks. Protons on N, O, S and halogens are free to move, so the names are of the starting forms.", "total_charge": 0, "method": {"search": "A learned potential (OrbMol-v2), with a correction for the solvent that we fitted to DFT, searched at random for the complexes, intermediates and saddles, with protons passing directly or by way of the other molecules. It kept only paths on which the named etchant breaks the named bond, though a water may bind the centre too, and which leave the cluster's other bonds whole. So an attack by another of the molecules, on another bond or on a capping group may be faster. It also left out structures with a further bridge to a metal, which can be much lower. Most of that search ran on a quicker network that we taught to copy the potential, which then refined the lowest. A second search tried more of the waters on each metal, and other ways of sharing them and their protons, at the minima and saddles of the likelier paths, and a third did so again at those that then seemed to decide the barrier. DFT converged those that seemed clearly lower, and ωB97M-V chose among them. B3LYP-D4 binds each of a metal's ligands about 10 kJ/mol more weakly than ωB97M-V. That, and its liking for H₃O⁺, were then allowed for in choosing those forms, the paths and the side wells. All structures are closed shells, so no path by way of radicals, or of the solid's own electrons and holes, was searched.", "structures_and_vibrations": "B3LYP-D4 in PySCF, in a C-PCM continuum of water with SMD's radii (but at least 2 Å for metals), then converged the lowest candidates, followed each saddle downhill to both its ends by relaxations in short steps, and gave the vibrations, by differences of its forces. Its basis is def2-SVP on H to F, and def2-TZVP on heavier atoms without the main groups' f functions, with diffuse functions on N, chalcogens and halogens. Every structure, vibration and energy here is from DFT or beyond. ", "energies": "Final energies are single points by PySCF, in the def2-TZVPD basis with density fitting, in SMD's continuum of water at 25 °C, with SMD18's radii for Br and I and at least 2 Å for each metal. Elements past Kr have def2's scalar-relativistic core potentials, and there is no other relativity, no spin–orbit coupling and no counterpoise correction. The second continuum is C-PCM, with 1.2 times the van der Waals radii (1.32 Å for H, and at least 2.4 Å for metals) and no surface tensions. The values in a vacuum are on the same structures. There most ions with two or more negative charges don't bind their last electrons, which only the basis holds in. CCSD(T) is a composite estimate of its basis limit in a vacuum, with ωB97M-V's solvation energy added: Hartree–Fock in quadruple zeta, MP2's correlation extrapolated from triple and quadruple zeta (both by PySCF), and Psi4's DLPNO-CCSD(T) less its local MP2 in triple zeta, with its normal cut-offs, but for a tight one on pairs and looser ones on triples. The bases are jun-cc-pV(n+d)Z for H, B to F and Al to Cl, cc-pwCVnZ for the d block, and aug-cc-pwCVnZ less its highest diffuse shell for the heavier p block, with core potentials from Cu on. The d block's outer cores and the heavier p block's d shells are correlated, and other cores are frozen. On 14 small reactions of ours, the local approximation was 0.014 eV (0.6% of their mean size) from canonical CCSD(T) on average, and at most 0.04 eV (3%), and bound every complex a little too weakly. ωB97M-V was repeated in def2-QZVPPD, as a check of the basis. Psi4 repeated ωB97M-V as a second code, with PCMSolver's IEF-PCM on the same spheres, in the median of five tilings. It began from PySCF's orbitals in a small basis, and took from PySCF SMD's surface tensions and any core potentials' integrals.", "charges_and_bond_orders": "Charges, Wiberg's bond orders (both in intrinsic atomic orbitals) and frontier levels are ωB97M-V's in SMD. Atoms are numbered by their lines in that point's own structure, and angles are in degrees.", "free_energies": "A free energy adds to each method's energy the zero-point and thermal terms of a rigid rotor and harmonic oscillator, with Grimme's free-rotor entropy for soft modes, at 1 mol/L. Each state is the lowest arrangement that was found for it, with no symmetry number or entropy of conformers, so values are for one bond. Changes of conformer and of hydrogen bonds, the moves of protons away from an intermediate's centre or within the reactants' and products' complexes, and a metal's uptake of water are all taken to be fast.", "barriers_and_rates": "The barrier is the largest rise in free energy along the path, from the separate reactants, their complex, or any intermediate that is reached before that rise's top. B3LYP-D4, with estimated thermal terms, judges which minima off the path are so reached. But where such a minimum seemed deep enough to raise the barrier, and its way in lay within about 30 kJ/mol of that top, ωB97M-V at 25 °C settles it for all methods. Every method's barrier is along the path that is lowest by ωB97M-V, which needn't be its own lowest. Rates are Eyring's, with no tunnelling or recrossing. The continuum is that of pure water at 25 °C at every temperature, which is a rough stand-in for a hot or concentrated bath, and its own entropy is counted in the energy. Bringing molecules together costs a gas's entropy here, so a barrier from the separate reactants probably grows too fast with temperature, by roughly 15 kJ/mol in 100 K, and these rates give no reliable activation energy."}, "known_errors": "These calculations missed their check against measurements, in every method. On 31 measured rates of molecules in water, ωB97M-V's barriers are 13 kJ/mol (17%) off on average, which is over a hundredfold in rate. It orders 49 of 53 clearly different pairs of molecules' rates rightly, but its differences are about as far off as the measured ones are large. Against 19 etch rates of Si, Ge and their compounds, each taken as one site's barrier, it's 27 kJ/mol (30%) off, and orders only 16 of 21 clear pairs rightly, so it doesn't predict selectivities. Its 22 activation energies are 30 kJ/mol (51%) too low on average. No molecule tested an oxidation, fluoride's attack on Si, or any bond of Si or Ge but Si–O, and nothing tested HfO₂, ZrO₂, a low-k film or any III–V compound but AlN. For metals, ωB97M-V's barriers are 15 kJ/mol (29%) too low on average for eight exchanges on dissolved Al and Ga. Against nine etch rates of metals' oxides they are 44 (54%) too low, and order only 8 of 14 clear pairs rightly. In our own tests, three new searches in place of the one, with an earlier and less thorough way of following them up, moved 102 barriers by 4 kJ/mol (6%) on average, 13 of them by over 10, and by at most 26. Converging and vibrating the structures again in a triple-zeta basis on every atom moved 21 smaller cases' barriers by 1.2 kJ/mol (1.4%) on average, and by at most 4. The forces leave out the grid's response. Adding it, on a finer grid, moved 34 structures' free energies by 0.3 kJ/mol on average (0.4% of a typical barrier), and by at most 3.", "separate_reactants": {"about": "The zero of every level is the cluster alone at 1 mol/L, and the etchant together with its waters at 1 mol/L, each in the continuum. That leaves out the coming together of Cl⁻ and H₃O⁺ from a dilute bath, whose free energy is +22 kJ/mol by ωB97M-V at 1 mol/L, from three waters round each. Its metal has taken up no more water there, so the other levels include any that it then binds.", "cluster": {"centre": "Sn6", "centre's_charge": 2.27, "centre's_neighbours": [{"atoms": "Sn6–O5", "group": "O(Si), which leaves", "length_ang": 1.927, "bond_order": 0.73, "charge": -1.01, "hydrogen_bonds_accepted": 0}, {"atoms": "Sn6–F7", "group": "F", "length_ang": 1.927, "bond_order": 0.61, "charge": -0.6, "hydrogen_bonds_accepted": 0, "angle_from_the_leaving_atom": 110}, {"atoms": "Sn6–F8", "group": "F", "length_ang": 1.931, "bond_order": 0.6, "charge": -0.6, "hydrogen_bonds_accepted": 0, "angle_from_the_leaving_atom": 113}, {"atoms": "Sn6–F9", "group": "F", "length_ang": 1.93, "bond_order": 0.6, "charge": -0.6, "hydrogen_bonds_accepted": 0, "angle_from_the_leaving_atom": 115}], "highest_filled_eV": -11.766, "lowest_empty_eV": -1.07}, "etchant_with_its_waters": {"molecules": "Cl⁻ + H₃O⁺ + 2 H₂O", "highest_filled_eV": -9.665}}, "mechanism": "binding first: the metal takes a new group, beside its waters or in place of one, and the bond breaks afterwards", "lowest_path_found": [{"point": "the reactants' complex", "molecules": "SiSnH₇O₆F₃ + Cl⁻ + H₃O⁺", "free_energy_at_25_C_kJ_per_mol": {"ωB97M-V": -103.1, "PBE0-D3(BJ)": -92.7, "r²SCAN-D4": -107.7, "LC-ωPBE-D3(BJ)": -98.4, "ωB97M-V in C-PCM": -110.0}, "energy_without_thermal_terms_by_ωB97M-V_kJ_per_mol": -175.3, "centre": "Sn6", "centre's_charge": 2.11, "centre's_neighbours": [{"atoms": "Sn6–O5", "group": "O(Si), which leaves", "length_ang": 1.999, "bond_order": 0.55, "charge": -1.04, "hydrogen_bonds_accepted": 0}, {"atoms": "Sn6–F7", "group": "F", "length_ang": 1.977, "bond_order": 0.51, "charge": -0.66, "hydrogen_bonds_accepted": 0, "angle_from_the_leaving_atom": 92}, {"atoms": "Sn6–F8", "group": "F", "length_ang": 2.025, "bond_order": 0.42, "charge": -0.62, "hydrogen_bonds_accepted": 1, "angle_from_the_leaving_atom": 91}, {"atoms": "Sn6–F9", "group": "F", "length_ang": 1.975, "bond_order": 0.52, "charge": -0.65, "hydrogen_bonds_accepted": 0, "angle_from_the_leaving_atom": 176}, {"atoms": "Sn6–O12", "group": "OH₂", "length_ang": 2.167, "bond_order": 0.36, "charge": -0.7, "hydrogen_bonds_accepted": 0, "angle_from_the_leaving_atom": 89}, {"atoms": "Sn6–O13", "group": "OH₂", "length_ang": 2.136, "bond_order": 0.39, "charge": -0.7, "hydrogen_bonds_accepted": 0, "angle_from_the_leaving_atom": 93}]}, {"point": "saddle 1", "what": "Between the two ends of its descents, Sn6–Cl10 forms.", "unstable_mode_per_cm": "104i", "that_mode_mostly_changes": ["Sn6–Cl10"], "free_energy_at_25_C_kJ_per_mol": {"ωB97M-V": -65.4, "PBE0-D3(BJ)": -47.1, "r²SCAN-D4": -67.4, "LC-ωPBE-D3(BJ)": -53.2, "ωB97M-V in C-PCM": -68.8}, "energy_without_thermal_terms_by_ωB97M-V_kJ_per_mol": -136.8, "centre": "Sn6", "centre's_charge": 2.03, "centre's_neighbours": [{"atoms": "Sn6–O5", "group": "O(Si), which leaves", "length_ang": 1.978, "bond_order": 0.59, "charge": -1.03, "hydrogen_bonds_accepted": 0}, {"atoms": "Sn6–F7", "group": "F", "length_ang": 2.07, "bond_order": 0.38, "charge": -0.61, "hydrogen_bonds_accepted": 1, "angle_from_the_leaving_atom": 94}, {"atoms": "Sn6–F8", "group": "F", "length_ang": 1.997, "bond_order": 0.48, "charge": -0.67, "hydrogen_bonds_accepted": 0, "angle_from_the_leaving_atom": 96}, {"atoms": "Sn6–F9", "group": "F", "length_ang": 1.967, "bond_order": 0.53, "charge": -0.63, "hydrogen_bonds_accepted": 0, "angle_from_the_leaving_atom": 169}, {"atoms": "Sn6–Cl10", "group": "Cl", "length_ang": 2.987, "bond_order": 0.25, "charge": -0.67, "hydrogen_bonds_accepted": 1, "angle_from_the_leaving_atom": 86}, {"atoms": "Sn6–O12", "group": "OH₂", "length_ang": 2.246, "bond_order": 0.31, "charge": -0.69, "hydrogen_bonds_accepted": 0, "angle_from_the_leaving_atom": 88}, {"atoms": "Sn6–O13", "group": "OH₂", "length_ang": 2.268, "bond_order": 0.3, "charge": -0.69, "hydrogen_bonds_accepted": 0, "angle_from_the_leaving_atom": 89}]}, {"point": "intermediate 1", "what": "an intermediate with the bond whole, and a new group other than water on the metal", "molecules": "SiSnH₅O₅ClF₃⁻ + H₃O⁺ + H₂O", "free_energy_at_25_C_kJ_per_mol": {"ωB97M-V": -138.1, "PBE0-D3(BJ)": -127.2, "r²SCAN-D4": -141.4, "LC-ωPBE-D3(BJ)": -132.0, "ωB97M-V in C-PCM": -145.3}, "energy_without_thermal_terms_by_ωB97M-V_kJ_per_mol": -211.1, "centre": "Sn6", "centre's_charge": 1.95, "centre's_neighbours": [{"atoms": "Sn6–O5", "group": "O(Si), which leaves", "length_ang": 2.016, "bond_order": 0.53, "charge": -1.05, "hydrogen_bonds_accepted": 0}, {"atoms": "Sn6–F7", "group": "F", "length_ang": 1.99, "bond_order": 0.49, "charge": -0.66, "hydrogen_bonds_accepted": 0, "angle_from_the_leaving_atom": 172}, {"atoms": "Sn6–F8", "group": "F", "length_ang": 2.012, "bond_order": 0.45, "charge": -0.63, "hydrogen_bonds_accepted": 1, "angle_from_the_leaving_atom": 92}, {"atoms": "Sn6–F9", "group": "F", "length_ang": 2.042, "bond_order": 0.41, "charge": -0.62, "hydrogen_bonds_accepted": 1, "angle_from_the_leaving_atom": 89}, {"atoms": "Sn6–Cl10", "group": "Cl", "length_ang": 2.397, "bond_order": 0.7, "charge": -0.48, "hydrogen_bonds_accepted": 0, "angle_from_the_leaving_atom": 94}, {"atoms": "Sn6–O13", "group": "OH₂", "length_ang": 2.208, "bond_order": 0.33, "charge": -0.71, "hydrogen_bonds_accepted": 0, "angle_from_the_leaving_atom": 88}]}, {"point": "saddle 2", "what": "Between the two ends of its descents, H17 moves from O12 to O5.", "unstable_mode_per_cm": "373i", "that_mode_mostly_changes": ["O5–H17", "O12–H17"], "free_energy_at_25_C_kJ_per_mol": {"ωB97M-V": -133.2, "PBE0-D3(BJ)": -124.0, "r²SCAN-D4": -140.0, "LC-ωPBE-D3(BJ)": -130.1, "ωB97M-V in C-PCM": -137.3}, "energy_without_thermal_terms_by_ωB97M-V_kJ_per_mol": -195.6, "centre": "Sn6", "centre's_charge": 1.95, "centre's_neighbours": [{"atoms": "Sn6–O5", "group": "O(Si), which leaves", "length_ang": 2.113, "bond_order": 0.4, "charge": -0.95, "hydrogen_bonds_accepted": 1}, {"atoms": "Sn6–F7", "group": "F", "length_ang": 2.011, "bond_order": 0.45, "charge": -0.65, "hydrogen_bonds_accepted": 1, "angle_from_the_leaving_atom": 87}, {"atoms": "Sn6–F8", "group": "F", "length_ang": 2.014, "bond_order": 0.44, "charge": -0.64, "hydrogen_bonds_accepted": 1, "angle_from_the_leaving_atom": 89}, {"atoms": "Sn6–F9", "group": "F", "length_ang": 1.985, "bond_order": 0.5, "charge": -0.66, "hydrogen_bonds_accepted": 0, "angle_from_the_leaving_atom": 171}, {"atoms": "Sn6–Cl10", "group": "Cl", "length_ang": 2.388, "bond_order": 0.72, "charge": -0.46, "hydrogen_bonds_accepted": 0, "angle_from_the_leaving_atom": 93}, {"atoms": "Sn6–O13", "group": "OH₂", "length_ang": 2.145, "bond_order": 0.38, "charge": -0.72, "hydrogen_bonds_accepted": 0, "angle_from_the_leaving_atom": 86}], "other_changing_bonds": [{"atoms": "O5–H17", "length_ang": 1.245, "bond_order": 0.38}, {"atoms": "O12–H17", "length_ang": 1.175, "bond_order": 0.45}]}, {"point": "intermediate 2", "what": "an intermediate with the bond whole, and a new group other than water on the metal", "molecules": "SiSnH₆O₅ClF₃ + 2 H₂O", "free_energy_at_25_C_kJ_per_mol": {"ωB97M-V": -136.5, "PBE0-D3(BJ)": -124.9, "r²SCAN-D4": -140.2, "LC-ωPBE-D3(BJ)": -130.1, "ωB97M-V in C-PCM": -142.2}, "energy_without_thermal_terms_by_ωB97M-V_kJ_per_mol": -202.8, "centre": "Sn6", "centre's_charge": 1.96, "centre's_neighbours": [{"atoms": "Sn6–O5", "group": "OH(Si), which leaves", "length_ang": 2.164, "bond_order": 0.35, "charge": -0.89, "hydrogen_bonds_accepted": 0}, {"atoms": "Sn6–F7", "group": "F", "length_ang": 1.99, "bond_order": 0.48, "charge": -0.65, "hydrogen_bonds_accepted": 0, "angle_from_the_leaving_atom": 86}, {"atoms": "Sn6–F8", "group": "F", "length_ang": 2.01, "bond_order": 0.45, "charge": -0.64, "hydrogen_bonds_accepted": 1, "angle_from_the_leaving_atom": 87}, {"atoms": "Sn6–F9", "group": "F", "length_ang": 1.98, "bond_order": 0.5, "charge": -0.66, "hydrogen_bonds_accepted": 0, "angle_from_the_leaving_atom": 171}, {"atoms": "Sn6–Cl10", "group": "Cl", "length_ang": 2.38, "bond_order": 0.74, "charge": -0.45, "hydrogen_bonds_accepted": 0, "angle_from_the_leaving_atom": 92}, {"atoms": "Sn6–O13", "group": "OH₂", "length_ang": 2.152, "bond_order": 0.38, "charge": -0.71, "hydrogen_bonds_accepted": 0, "angle_from_the_leaving_atom": 85}]}, {"point": "saddle 3", "what": "Between the two ends of its descents, Sn6–O5 breaks.", "unstable_mode_per_cm": "38i", "that_mode_mostly_changes": ["O5–Sn6"], "free_energy_at_25_C_kJ_per_mol": {"ωB97M-V": -96.2, "PBE0-D3(BJ)": -73.3, "r²SCAN-D4": -92.0, "LC-ωPBE-D3(BJ)": -82.6, "ωB97M-V in C-PCM": -102.9}, "energy_without_thermal_terms_by_ωB97M-V_kJ_per_mol": -166.3, "centre": "Sn6", "centre's_charge": 1.94, "centre's_neighbours": [{"atoms": "Sn6–O5", "group": "OH(Si), which leaves", "length_ang": 2.693, "bond_order": 0.12, "charge": -0.88, "hydrogen_bonds_accepted": 0}, {"atoms": "Sn6–F7", "group": "F", "length_ang": 1.975, "bond_order": 0.51, "charge": -0.65, "hydrogen_bonds_accepted": 0, "angle_from_the_leaving_atom": 94}, {"atoms": "Sn6–F8", "group": "F", "length_ang": 2.026, "bond_order": 0.43, "charge": -0.63, "hydrogen_bonds_accepted": 1, "angle_from_the_leaving_atom": 69}, {"atoms": "Sn6–F9", "group": "F", "length_ang": 2.01, "bond_order": 0.46, "charge": -0.66, "hydrogen_bonds_accepted": 0, "angle_from_the_leaving_atom": 64}, {"atoms": "Sn6–Cl10", "group": "Cl", "length_ang": 2.381, "bond_order": 0.72, "charge": -0.44, "hydrogen_bonds_accepted": 0, "angle_from_the_leaving_atom": 85}, {"atoms": "Sn6–O12", "group": "OH₂", "length_ang": 2.223, "bond_order": 0.33, "charge": -0.71, "hydrogen_bonds_accepted": 0, "angle_from_the_leaving_atom": 140}, {"atoms": "Sn6–O13", "group": "OH₂", "length_ang": 2.218, "bond_order": 0.33, "charge": -0.71, "hydrogen_bonds_accepted": 0, "angle_from_the_leaving_atom": 144}]}, {"point": "the products' complex", "molecules": "SnH₄O₂ClF₃ + SiH₄O₄ + H₂O", "free_energy_at_25_C_kJ_per_mol": {"ωB97M-V": -138.8, "PBE0-D3(BJ)": -124.8, "r²SCAN-D4": -137.2, "LC-ωPBE-D3(BJ)": -130.0, "ωB97M-V in C-PCM": -139.0}, "energy_without_thermal_terms_by_ωB97M-V_kJ_per_mol": -211.9, "centre": "Sn6", "centre's_charge": 1.96, "centre's_neighbours": [{"atoms": "Sn6–O5", "group": "OH(Si), which leaves", "length_ang": 4.213, "bond_order": 0, "charge": -0.93, "hydrogen_bonds_accepted": 0}, {"atoms": "Sn6–F7", "group": "F", "length_ang": 1.979, "bond_order": 0.5, "charge": -0.66, "hydrogen_bonds_accepted": 0}, {"atoms": "Sn6–F8", "group": "F", "length_ang": 2.002, "bond_order": 0.46, "charge": -0.63, "hydrogen_bonds_accepted": 1}, {"atoms": "Sn6–F9", "group": "F", "length_ang": 2.009, "bond_order": 0.45, "charge": -0.63, "hydrogen_bonds_accepted": 1}, {"atoms": "Sn6–Cl10", "group": "Cl", "length_ang": 2.377, "bond_order": 0.75, "charge": -0.45, "hydrogen_bonds_accepted": 0}, {"atoms": "Sn6–O12", "group": "OH₂", "length_ang": 2.177, "bond_order": 0.36, "charge": -0.7, "hydrogen_bonds_accepted": 0}, {"atoms": "Sn6–O13", "group": "OH₂", "length_ang": 2.149, "bond_order": 0.39, "charge": -0.71, "hydrogen_bonds_accepted": 0}]}], "barrier": {"at_25_C_kJ_per_mol": {"ωB97M-V": 41.9, "PBE0-D3(BJ)": 53.9, "r²SCAN-D4": 49.3, "LC-ωPBE-D3(BJ)": 49.4, "ωB97M-V in C-PCM": 42.3}, "range_over_the_methods_kJ_per_mol": 12.0, "that_range_as_percent_of_ωB97M-V's_barrier": 29, "by_ωB97M-V_it_runs": "from intermediate 1 to saddle 3", "its_parts_by_ωB97M-V_kJ_per_mol": {"energy_in_a_vacuum": 62.8, "the_continuum": -17.9, "zero_point_energy": -2.2, "thermal_enthalpy": 0.9, "minus_T_times_entropy": -1.7}, "the_same_rise_by_the_structures'_B3LYP-D4_kJ_per_mol": 61.4, "the_same_rise_in_repeats_kJ_per_mol": {"ωB97M-V/def2-QZVPPD": 40.7, "ωB97M-V by Psi4": 41.4}}, "rates": [{"celsius": 25, "barrier_by_ωB97M-V_kJ_per_mol": 41.9, "log10_of_the_rate_per_second_with_1_mol_per_L_of_etchant_with_its_parts_together": {"ωB97M-V": 5.5, "PBE0-D3(BJ)": 3.3, "r²SCAN-D4": 4.1, "LC-ωPBE-D3(BJ)": 4.1, "ωB97M-V in C-PCM": 5.4}}, {"celsius": 80, "barrier_by_ωB97M-V_kJ_per_mol": 41.7, "log10_of_the_rate_per_second_with_1_mol_per_L_of_etchant_with_its_parts_together": {"ωB97M-V": 6.7, "PBE0-D3(BJ)": 4.9, "r²SCAN-D4": 5.6, "LC-ωPBE-D3(BJ)": 5.6, "ωB97M-V in C-PCM": 6.6}}], "net_reaction": {"about": "That bond's reaction with the neutral reagent, between separate molecules in the continuum with no explicit water, each at 1 mol/L but for water, which is pure. Against eight measured equilibria, ωB97M-V's net reactions are 28 kJ/mol (109%) too favourable for the four in which HF replaces a borate's OH, and 6 (47%) off on average for the rest.", "smiles": "Cl + O[Si](O)(O)[O][Sn]([F])([F])[F] >> O[Si](O)(O)O + [F][Sn]([F])([F])[Cl]", "free_energy_at_25_C_kJ_per_mol": {"ωB97M-V": -53.2, "PBE0-D3(BJ)": -57.4, "r²SCAN-D4": -54.2, "LC-ωPBE-D3(BJ)": -48.4, "CCSD(T)": -50.8, "ωB97M-V in C-PCM": -47.6}, "energy_without_thermal_terms_by_ωB97M-V_kJ_per_mol": -48.6}, "other_saddles_or_held_points": {"about": "These are the structures' own B3LYP-D4 energies, with no thermal terms, above the reactants' complex. None is on the paths above.", "list": [{"between": ["the reactants' complex", "intermediate 2"], "is_a_saddle": true, "energy_kJ_per_mol": 64.5, "changing_bonds_ang": ["O–H 1.48", "Sn–Cl 3.04", "Sn–O 2.26", "O–H 1.05"]}, {"between": ["the reactants' complex", "the products' complex"], "is_a_saddle": true, "energy_kJ_per_mol": 73.9, "changing_bonds_ang": ["O–Sn 2.28", "Sn–Cl 3.04"]}]}, "starts_in_the_search": 10665, "series": ["MF₃–OSi(OH)₃, in which what changes is the element M", "SnF₃–OSi(OH)₃ with each etchant"], "structures_ang": {"the separate cluster": ["O 0.607 0.539 -1.526", "Si -0.114 1.095 -0.174", "O 0.739 2.201 0.667", "O -1.532 1.784 -0.575", "O -0.322 -0.248 0.753", "Sn -0.023 -2.138 0.524", "F -0.833 -3.117 1.972", "F 1.844 -2.628 0.525", "F -0.765 -2.884 -1.095", "H 0.845 1.141 -2.247", "H 1.567 1.939 1.098", "H -2.012 2.315 0.078"], "the reactants' complex": ["O -1.435 -1.131 -1.535", "Si 0.013 -0.391 -1.847", "O 0.001 0.287 -3.327", "O 1.273 -1.450 -1.821", "O 0.247 0.616 -0.624", "Sn 1.229 0.701 1.115", "F 2.332 2.220 0.494", "F 0.105 -0.804 1.870", "F 2.246 0.666 2.807", "Cl -3.115 1.786 1.420", "O -2.264 -0.997 0.922", "O 2.650 -0.735 0.330", "O -0.189 2.041 1.982", "H -1.853 -1.723 -2.181", "H -0.757 0.822 -3.609", "H 1.432 -2.093 -2.528", "H 2.958 -1.428 0.941", "H -2.049 -1.087 -0.068", "H -1.368 -1.012 1.383", "H -2.632 -0.052 1.071", "H 2.310 -1.183 -0.495", "H 0.039 2.988 1.949", "H -1.175 1.960 1.751"], "saddle 1": ["O -2.685 -0.226 -0.332", "Si -1.366 -0.541 -1.239", "O -0.901 0.784 -2.127", "O -1.750 -1.667 -2.358", "O -0.084 -0.955 -0.358", "Sn 1.018 -0.362 1.173", "F 2.347 0.714 0.006", "F 2.439 -1.745 0.935", "F 1.794 0.323 2.845", "Cl -1.582 0.095 2.572", "O 1.488 1.650 -2.123", "O 0.263 -2.149 2.305", "O 0.161 1.722 0.916", "H -2.519 -0.065 0.625", "H -1.501 1.170 -2.785", "H -2.230 -2.461 -2.077", "H 0.928 -2.586 2.868", "H 1.980 1.283 -2.880", "H 0.513 1.312 -2.176", "H 1.896 1.270 -1.258", "H -0.482 -1.880 2.880", "H -0.534 1.868 1.590", "H 0.807 2.446 0.997"], "intermediate 1": ["O 0.020 -1.761 1.450", "Si -0.165 -0.164 1.846", "O 0.536 0.144 3.287", "O -1.751 0.254 2.001", "O 0.410 0.668 0.610", "Sn -0.221 1.653 -1.033", "F -1.063 2.477 -2.636", "F 1.490 1.262 -2.017", "F -0.978 -0.104 -1.746", "Cl 0.517 3.788 -0.229", "O 0.364 -2.179 -1.116", "O 2.601 -1.153 -1.634", "O -2.179 1.903 -0.045", "H -0.184 -2.462 2.088", "H 1.439 -0.166 3.458", "H -2.301 -0.059 2.735", "H 2.306 -0.232 -1.831", "H 1.331 -1.836 -1.335", "H -0.237 -1.439 -1.446", "H 0.264 -2.156 -0.113", "H 3.012 -1.480 -2.450", "H -2.955 1.722 -0.605", "H -2.255 1.319 0.760"], "saddle 2": ["O 0.289 -2.160 -1.024", "Si 1.072 -1.548 0.281", "O 0.648 -2.224 1.698", "O 2.662 -1.785 0.021", "O 0.661 0.045 0.266", "Sn -0.569 1.217 1.522", "F 0.068 2.809 0.471", "F -1.308 -0.487 2.302", "F -1.928 2.303 2.480", "Cl 1.118 1.429 3.198", "O -1.586 -0.426 -2.074", "O 1.354 1.557 -1.480", "O -2.048 1.037 -0.022", "H 0.417 -3.081 -1.296", "H -0.147 -1.837 2.123", "H 3.293 -1.614 0.736", "H 1.051 0.745 -0.687", "H -1.169 0.095 -2.779", "H -0.916 -1.100 -1.816", "H 0.972 2.364 -1.060", "H 0.851 1.409 -2.302", "H -1.841 0.447 -0.841", "H -2.942 0.805 0.284"], "intermediate 2": ["O -0.066 -1.981 -1.206", "Si 0.933 -1.703 0.057", "O 0.538 -2.443 1.442", "O 2.428 -2.135 -0.401", "O 0.794 -0.057 0.283", "Sn -0.235 1.141 1.763", "F 0.531 2.719 0.822", "F -1.113 -0.565 2.363", "F -1.410 2.235 2.922", "Cl 1.562 0.931 3.310", "O -1.312 0.354 -2.076", "O 1.188 1.465 -1.639", "O -1.807 1.277 0.300", "H -0.090 -2.847 -1.643", "H -0.165 -2.010 1.972", "H 3.143 -2.175 0.254", "H 1.033 0.568 -0.555", "H -2.050 0.316 -2.704", "H -1.001 -0.570 -1.947", "H 0.330 1.312 -2.093", "H 1.084 2.320 -1.182", "H -1.642 0.906 -0.635", "H -2.673 0.942 0.593"], "saddle 3": ["O -3.450 -0.111 0.383", "Si -3.174 -0.812 -1.059", "O -3.379 0.181 -2.340", "O -4.257 -1.988 -1.383", "O -1.620 -1.359 -0.948", "Sn 0.521 -0.038 0.014", "F 1.244 -1.619 0.951", "F -0.990 -0.065 1.363", "F 0.814 -1.029 -1.710", "Cl -0.426 1.849 -1.086", "O 3.907 1.162 1.632", "O 2.568 0.566 -0.605", "O 1.247 1.247 1.669", "H -2.637 0.008 0.925", "H -2.817 0.968 -2.402", "H -4.395 -2.690 -0.730", "H -1.178 -1.720 -1.735", "H 4.397 0.486 2.129", "H 2.949 -0.064 -1.241", "H 4.429 1.978 1.705", "H 3.244 0.730 0.106", "H 0.777 1.069 2.502", "H 2.225 1.251 1.861"], "the products' complex": ["O 1.206 2.354 1.965", "Si 2.064 0.982 1.745", "O 3.548 1.173 2.381", "O 2.230 0.656 0.131", "O 1.342 -0.330 2.383", "Sn -1.884 0.401 -0.227", "F -2.472 1.245 -1.917", "F -1.063 2.082 0.488", "F -1.095 -0.648 1.294", "Cl -3.979 0.667 0.863", "O -0.410 -2.187 -2.573", "O -2.495 -1.493 -1.107", "O -0.015 0.117 -1.250", "H 0.336 2.387 1.509", "H 3.650 1.546 3.270", "H 2.694 1.305 -0.423", "H -2.783 -2.178 -0.476", "H 0.087 -2.993 -2.357", "H -0.489 -2.175 -3.542", "H 0.433 -0.533 2.067", "H -1.801 -1.915 -1.699", "H 0.835 0.254 -0.743", "H 0.060 -0.719 -1.783"]}, "run_times": ["search by a learned potential (OrbMol-v2) plus a model of solvation, 7 runs (11 to 23 atoms): 112 to 1,508 s each on 16 vCPUs (AMD EPYC, Intel Xeon).", "convergence of saddles, with the descents to their ends, by B3LYP-D4 in C-PCM water, in PySCF, 11 runs (23 atoms): 541 to 1,852 s each on 8 vCPUs (AMD EPYC, Intel Xeon).", "relaxation of the lowest candidates by B3LYP-D4 in C-PCM water, in PySCF, 6 runs (12 to 23 atoms): 128 to 512 s each on 8 vCPUs (AMD EPYC, Intel Xeon).", "vibrations by B3LYP-D4 in C-PCM water, in PySCF, 10 runs (12 to 23 atoms): 131 to 1,119 s each on 16 vCPUs (AMD EPYC, Intel Xeon).", "def2-TZVPD single points in PySCF, in four functionals in SMD water, and in ωB97M-V also in C-PCM and a vacuum, 14 runs (23 atoms): 442 to 758 s each on 8 vCPUs (AMD EPYC, Intel Xeon).", "relaxation of the lowest candidates by B3LYP-D4 in C-PCM water, in PySCF, 4 runs (2 to 11 atoms): 16 to 324 s each on 4 vCPUs (AMD EPYC).", "vibrations by B3LYP-D4 in C-PCM water, in PySCF, 4 runs (2 to 11 atoms): 7 to 170 s each on 4 vCPUs (AMD EPYC).", "search by a learned potential (OrbMol-v2) plus a model of solvation, 3 runs (2 to 9 atoms): 9 to 208 s each on 4 vCPUs (AMD EPYC).", "ωB97M-V/def2-QZVPPD single point in SMD water, in PySCF, 7 runs (23 atoms): 217 to 388 s each on 16 vCPUs (AMD EPYC, Intel Xeon).", "def2-TZVPD single points in PySCF, in four functionals in SMD water, and in ωB97M-V also in C-PCM and a vacuum, 5 runs (2 to 12 atoms): 9 to 250 s each on 4 vCPUs (AMD EPYC, Intel Xeon).", "ωB97M-V/def2-QZVPPD single point in SMD water, in PySCF, 2 runs (11 to 12 atoms): 63 to 166 s each on 4 vCPUs (AMD EPYC, Intel Xeon)."]}